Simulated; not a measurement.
{"formula": "Sr2NiSn3", "space_group": "Fmmm", "property": "optical response and colour of a metal", "method": {"name": "r²SCAN", "program": "dft", "known_error": "In our tests on 21 metals, its reflectance near 633 nm missed the measured one by 4 percentage points in the median, but by 19 to 28 in copper, TiN and AuAl₂, and in an earlier test by 38 in VN."}, "notes": ["The spectrum is that of independent particles, without local fields or spin–orbit coupling. The free electrons' damping isn't calculated, but taken as 0.1 eV. The transitions between bands are smeared by 0.1 eV, and their lifetimes, which would smooth peaks and dips, are left out.", "A reflectance is a flat surface's at normal incidence, and the colour is that of its mirror reflection in daylight. They and ε are means over polarisations. The film is free-standing and has that mean ε, and the sunlight is AM1.5G. The sphere is far smaller than the wavelength, and a value for a range is a mean over photon energy.", "The lowest plasmon is taken as the first energy at which ε₁ rises through zero with an ε₂ under 2, or under 5 if that zero is sharp. The strongest peak of energy loss can lie far higher. Over 8 eV ε₁ often grazes zero, so the plasmon can be many eV wide, and another zero could have counted. Its energy hasn't been tested against measurement."], "values": {"unscreened_plasma_energy_of_free_electrons_eV": 3.04, "least_unscreened_plasma_energy_over_polarisations_eV": 2.05, "polarisation_of_plasmon_and_onset": "along c", "lowest_plasmon_eV": 11.61, "interband_onset_eV": null, "reflectance_percent": {"450 nm": 43, "550 nm": 43, "633 nm": 43, "650 nm": 43}, "permittivity_at_633_nm": {"ε1": 3.0, "ε2": 13}, "interband_ε2": {"0.5 eV": 32, "0.75 eV": 27, "1 eV": 13, "1.25 eV": 11, "1.5 eV": 14, "2 eV": 13, "3 eV": 10, "5 eV": 5.9}, "colour_CIELAB": {"L*": 71, "a*": 0, "b*": -1, "C*": 1}, "sunlight_absorbed_by_an_opaque_piece_percent": 55, "daylight_through_a_10_nm_film_percent": 34, "width_of_hyperbolic_range_eV": 0.0, "absorption_of_a_small_sphere_in_water_um2_per_um3": {"400 to 700 nm": 16, "700 to 1350 nm": 6.6}, "mean_interband_ε2_from_800_to_2500_nm": 18}, "structure": {"cell": {"a": 9.17, "b": 9.612, "c": 15.942}, "sites": [["Sr", "8f", 0.25, 0.25, 0.25], ["Sr", "8h", 0, 0.2441, 0], ["Ni", "8i", 0, 0, 0.332], ["Sn", "8i", 0, 0, 0.1779], ["Sn", "16n", 0.2303, 0, 0.4108]], "relaxed_in": "r²SCAN", "starting_structure": "a calculated one from the Alexandria database"}, "ground_state": {"method": "r²SCAN", "program": "dft", "energy_above_hull_meV_per_atom": 70, "magnetic_order": "none"}, "notes_on_the_results": {"notes": ["The free electrons' plasma energy is 3.04 eV (3.3 along a, 2.0 along b and 3.5 along c). The plasmon is given for light polarised along c, where the crystal conducts best. That polarisation's ε₁ first rises through zero at 1.17 eV, but with an ε₂ of 13 that is too damped to count as a plasmon. The lowest zero that is sharp, or has little loss, is the plasmon at 11.61 eV.", "Up to 8 eV, the mean ε₂ of the transitions between bands has a local peak of 15 at 1.6 eV. For light polarised along c, the ε₂ of the transitions between bands is already over 1 at 0.3 eV, the lowest energy that is looked at, so no onset is given. A clear window, in which it stays under 1 just above the plasmon, is looked for only where the plasmon lies under 5 eV.", "At 633 nm, by axis, ε is 0.52 + 16i along a, 7.5 + 5.4i along b and 0.87 + 18i along c. Depending on the polarisation, it reflects 49% along a, 28% along b and 51% along c, a contrast of 23 points.", "The absorption of a small sphere of it in water has no strong, clear peak between 0.5 and 5 eV, but rises to 81 μm² per μm³ by 5 eV. The sphere's plasmon needs ε₁ near −3.5 and a small ε₂.", "From 2.48 eV to 6.06 eV, ε₁ is negative for one polarisation and positive for another, and that is the widest of several such stretches. But to count as hyperbolic it has to be larger in size than ε₂ in both, and no such range is 0.05 eV wide. Within that stretch it comes nearest at 4.17 eV, where ε is −4.1 + 8.8i along a, 3.9 + 8.1i along b and −4.2 + 8.9i along c."]}, "run_times": {"this_property": ["r²SCAN single point with independent-particle optics (12 atoms, 192 k-points, 48-point k-mesh for the optics, 206 bands, k·p interpolation between the k-points): 3.8 min on 4 vCPUs (Intel Xeon)."]}}